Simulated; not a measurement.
{"formula": "Sr2PtAuIn4", "space_group": "Amm2", "property": "optical response and colour of a metal", "method": {"name": "r²SCAN", "program": "dft", "known_error": "In our tests on 21 metals, its reflectance near 633 nm missed the measured one by 4 percentage points in the median, but by 19 to 28 in copper, TiN and AuAl₂, and in an earlier test by 38 in VN."}, "notes": ["The spectrum is that of independent particles, without local fields or spin–orbit coupling. The free electrons' damping isn't calculated, but taken as 0.1 eV. The transitions between bands are smeared by 0.1 eV, and their lifetimes, which would smooth peaks and dips, are left out.", "A reflectance is a flat surface's at normal incidence, and the colour is that of its mirror reflection in daylight. They and ε are means over polarisations. The film is free-standing and has that mean ε, and the sunlight is AM1.5G. The sphere is far smaller than the wavelength, and a value for a range is a mean over photon energy. The dip is the lowest clear local minimum from 390 to 750 nm, and its place is only rough.", "The lowest plasmon is taken as the first energy at which ε₁ rises through zero with an ε₂ under 2, or under 5 if that zero is sharp. The strongest peak of energy loss can lie far higher. Over 8 eV ε₁ often grazes zero, so the plasmon can be many eV wide, and another zero could have counted. Its energy hasn't been tested against measurement."], "structure": {"cell": {"a": 7.872, "b": 4.549, "c": 11.243}, "sites": [["Sr", "2a", 0, 0, 0], ["Sr", "2b", 0.5, 0, 0.126], ["Pt", "2a", 0, 0, 0.2799], ["Au", "2b", 0.5, 0, 0.8424], ["In", "4c", 0.1918, 0, 0.7115], ["In", "4c", 0.2986, 0, 0.4137]], "relaxed_in": "r²SCAN", "starting_structure": "a calculated one from the Open Quantum Materials Database"}, "values": {"unscreened_plasma_energy_of_free_electrons_eV": 4.34, "least_unscreened_plasma_energy_over_polarisations_eV": 3.74, "polarisation_of_plasmon_and_onset": "along a", "lowest_plasmon_eV": 10.95, "interband_onset_eV": null, "reflectance_percent": {"450 nm": 57, "550 nm": 54, "633 nm": 50, "650 nm": 51}, "permittivity_at_633_nm": {"ε1": 0.15, "ε2": 17}, "dip_in_reflectance": {"wavelength_nm": 630, "reflectance_percent": 50}, "interband_ε2": {"0.5 eV": 42, "0.75 eV": 36, "1 eV": 30, "1.25 eV": 26, "1.5 eV": 23, "2 eV": 17, "3 eV": 13, "5 eV": 4.2}, "colour_CIELAB": {"L*": 78, "a*": -2, "b*": -3, "C*": 4}, "sunlight_absorbed_by_an_opaque_piece_percent": 41, "daylight_through_a_10_nm_film_percent": 24, "width_of_hyperbolic_range_eV": 0.0, "absorption_of_a_small_sphere_in_water_um2_per_um3": {"400 to 700 nm": 16, "700 to 1350 nm": 6.1}, "mean_interband_ε2_from_800_to_2500_nm": 30}, "ground_state": {"method": "r²SCAN", "program": "dft", "energy_above_hull_meV_per_atom": 7, "magnetic_order": "none"}, "notes_on_the_results": {"notes": ["The free electrons' plasma energy is 4.34 eV (4.7 along a, 4.5 along b and 3.7 along c). The plasmon is given for light polarised along a, where the crystal conducts best. That polarisation's ε₁ first rises through zero at 2.12 eV, but with an ε₂ of 17 that is too damped to count as a plasmon. The lowest zero that is sharp, or has little loss, is the plasmon at 10.95 eV.", "For light polarised along a, the ε₂ of the transitions between bands is already over 1 at 0.3 eV, the lowest energy that is looked at, so no onset is given. A clear window, in which it stays under 1 just above the plasmon, is looked for only where the plasmon lies under 5 eV.", "At 633 nm, by axis, ε is −1.8 + 16i along a, 4.1 + 13i along b and −1.9 + 21i along c. Depending on the polarisation, it reflects 52% along a, 43% along b and 56% along c, a contrast of 13 points.", "The absorption of a small sphere of it in water has no strong, clear peak between 0.5 and 5 eV, but rises to 116 μm² per μm³ by 5 eV. The sphere's plasmon needs ε₁ near −3.5 and a small ε₂.", "From 0.63 eV to 1.32 eV, ε₁ is negative for one polarisation and positive for another, and that is the widest of several such stretches. But to count as hyperbolic it has to be larger in size than ε₂ in both, and no such range is 0.05 eV wide. Within that stretch it comes nearest at 0.72 eV, where ε is −38 + 56i along a, −17 + 26i along b and 5.3 + 40i along c."]}, "run_times": {"this_property": ["r²SCAN single point with independent-particle optics (8 atoms, 288 k-points, 144-point k-mesh for the optics, 127 bands, k·p interpolation between the k-points): 2.8 min on 4 vCPUs (AMD EPYC)."]}}